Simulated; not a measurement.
{"formula": "HoIrSi", "space_group": "Pnma", "property": "Bader charges", "method": {"name": "r²SCAN, with Bader's analysis of the density", "program": "our DFT code", "known_error": "In our tests on ten compounds of lanthanides with 4f in the core, our DFT code's charge on the lanthanide was 0.03 to 0.08 e higher than VASP's, and no other element's differed by more."}, "notes": ["A Bader charge is not an oxidation state: in a salt it's usually smaller, and in an alloy it also counts how the atoms share the space.", "Our own script averages the atoms' charges, and gives any maximum of the density on a bond between two like atoms of a non-metal or metalloid to those atoms.", "Electrons between the atoms, as in an electride, count as an atom's unless the density has a maximum there.", "The values leave out spin–orbit coupling.", "The remaining notes are on the crystal's structure and ground state.", "Ho is calculated as trivalent, with its 4f electrons held in the core, so their moment and levels are left out. Its PAW file is pslibrary's, regenerated with an added f projector that was set by agreement with VASP.", "The ground state's values with spin–orbit coupling are our DFT code's without it, plus the changes that VASP finds in r²SCAN, since our DFT code can't add it with our PAW files that hold 4f electrons in the core."], "structure": {"cell": {"a": 6.812, "b": 4.209, "c": 7.368}, "sites": [["Ho", "4c", 0.0003, 0.25, 0.1876], ["Ir", "4c", 0.1562, 0.25, 0.5667], ["Si", "4c", 0.2987, 0.25, 0.89]], "relaxed_in": "r²SCAN", "starting_structure": "a measured one from the Crystallography Open Database"}, "values": {"mean_charges_e": {"Ho": 1.61, "Ir": -1.74, "Si": 0.13}, "mean_basin_volumes_Å3": {"Ho": 14.8, "Ir": 23.5, "Si": 14.5}}, "ground_state": {"method": "r²SCAN", "program": "our DFT code", "energy_above_hull_meV_per_atom": 0, "magnetic_order_without_4f_moments": "none"}, "run_times": {"this_property": ["Our DFT code, r²SCAN single point with Bader charges (12 atoms, 450 k-points): 25 s on 16 vCPUs (AMD EPYC)."]}}